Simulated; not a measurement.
{"formula": "NaMgF3", "space_group": "Pnma", "property": "surface energy and band edges", "of": {"face": "(0 0 1)", "termination": "2 F, with F at 0.56 Å beneath it as cut"}, "method": {"name": "r²SCAN on a slab, with HSE06 for the band edges that are marked so", "program": "dft", "known_error": "In our tests on ten faces, ionisation energies were on average 0.4 eV off in HSE06 and 0.8 in r²SCAN, and up to 1.1 and 1.7 too low (MgO), and seven faces' affinities 0.3 and 0.4 eV off on average, and up to 0.9 and 1.2; the surface energy is untested."}, "notes": ["The band edges are the crystal's own, and leave out the face's states in the gap.", "The cut breaks 14.4 Na–F (2.27 to 2.53 Å) and 9.6 Mg–F (1.98 Å) bonds per nm², for the two new faces together.", "The slab is bare and stoichiometric. A learned potential (PET-OMat) chose its cut and starting positions, from which r²SCAN relaxed it, with its middle held. A reconstruction may have been missed.", "The remaining notes are on the crystal's structure and ground state.", "The gap of a halide in r²SCAN is typically 25 to 35% too narrow, by our tests."], "caution": "Some of these results are doubtful; see the notes after them.", "structure": {"cell": {"a": 5.483, "b": 7.622, "c": 5.318}, "sites": [["Na", "4c", 0.0523, 0.25, 0.486], ["Mg", "4a", 0, 0, 0], ["F", "4c", 0.469, 0.25, 0.595], ["F", "8d", 0.2039, 0.5498, 0.7009]], "relaxed_in": "r²SCAN", "starting_structure": "a measured one from the Crystallography Open Database", "slab": {"atoms": 60, "thickness_A": 16.0, "surface_cell": {"a": 5.48, "b": 7.62, "gamma": 90.0}}}, "values": {"surface_energy_J_per_m2": 0.79, "ionisation_energy_eV": 9.03, "electron_affinity_eV": 0.99, "ionisation_energy_hse06_eV": 10.14, "electron_affinity_hse06_eV": 0.73, "gap_at_face_eV": 6.91, "filled_surface_states_above_valence_top_eV": 0.62, "empty_surface_states_below_conduction_bottom_eV": 0.52, "tensile_surface_stress_averaged_over_directions_N_per_m": 1.3, "outer_atoms_move_out_from_slab_middle_A": {"F": -0.18}}, "ground_state": {"method": "r²SCAN", "program": "dft", "energy_above_hull_meV_per_atom": 0, "magnetic_order": "none"}, "notes_on_the_results": {"notes": ["The gap is wider than any in our tests, so the band edges may be off by more than in those.", "The remaining notes are on the crystal's structure and ground state.", "Only estimates put some other structures of this formula higher, so one may still be lower. They rest partly on a stored DFT result in the DFT code's r²SCAN, and partly on a structure that a learned potential relaxed, and DFT didn't."]}, "run_times": {"this_property": ["The learned potential PET-OMat, first guess at the structure, which DFT may not use (20 atoms): 11 s on 4 vCPUs (AMD EPYC).", "The learned potential PET-OMat, screening and relaxations of candidate slabs, 3 runs (at most 128 atoms): from 99 s (1 face) to 6.9 min (12 faces) on 16 vCPUs (AMD EPYC), summing to 11 min.", "r²SCAN single point, 5 runs (cell with vacuum): from 13 s (40 atoms, 16 k-points) to 26 s (60 atoms, 12 k-points) on 16 vCPUs (AMD EPYC), summing to 99 s.", "r²SCAN single point, 8 runs: from 8 s (20 atoms, 60 k-points) to 41 s (40 atoms, 12 k-points, cell with vacuum) on 4 vCPUs (AMD EPYC), summing to 3.2 min.", "r²SCAN relaxation in a fixed cell, 6 runs (cell with vacuum): from 16 s (40 atoms, 9 k-points, 5 steps) to 30 s (60 atoms, 12 k-points, 6 steps) on 16 vCPUs (AMD EPYC), summing to 2.1 min.", "r²SCAN single point with band energies, 3 runs (60 atoms, cell with vacuum): from 37 s (12 k-points, bands at 22 k-points) to 59 s (16 k-points, bands at 28 k-points) on 16 vCPUs (AMD EPYC), summing to 2.4 min.", "r²SCAN single point with band energies, 2 runs (20 atoms, bands at 1 k-point): 7 s (24 k-points) and 8 s (32 k-points) on 4 vCPUs (AMD EPYC).", "HSE06 single point with band energies (20 atoms, 24 k-points, bands at 1 k-point): 11 s on 16 vCPUs (AMD EPYC).", "HSE06 single point, 3 runs (40 atoms, cell with vacuum): from 39 s (9 k-points) to 56 s (6 k-points) on 16 vCPUs (AMD EPYC), summing to 2.2 min.", "Together these used 5.6 vCPU-hours.", "These runs were for 3 cuts of its faces together."]}}